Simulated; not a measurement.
{"formula": "Ca4Ta2O9", "space_group": "P2_1/c", "property": "point defect", "of": {"defect": "interstitial H"}, "method": {"name": "DD-RSH-CAM supercell at one k-point, with the atoms held where r²SCAN left them after a search in PBEsol, and corrected for its size", "program": "VASP 6.6.1, with our DFT code for the band gap and the permittivities, and pydefect 0.10.1 for the correction", "known_error": "Hydrogen's levels were 0.13 eV from measured ones on average in eight semiconductors, though in wide gaps it came out deep where a shallow state is also seen."}, "notes": ["Charges from +1 to −1 were calculated, in a supercell of 120 atoms whose images lie 11.0 Å apart. There, at one mean-value k-point, away from Γ, VASP relaxed eleven defect structures with PBEsol, and then, with r²SCAN, the best at each charge that the defect held. A relaxation stops, often at its first step in the second functional, once it is predicted to gain under 4 meV more in the first or 8 meV in the second, and that gain is counted. One that runs out of steps may have up to 50 meV left. The size correction (after Kumagai and Oba) uses a static permittivity of 19 to 36 by axis.", "Only its likeliest places were calculated, so a lower one may have been missed. Only the nearest neighbours are listed, so longer bonds may be left out.", "The remaining notes are on the crystal's structure and ground state.", "In a wide-gap oxide of Ti, V, Nb, Ta, Mo or W, the gap in r²SCAN is typically 0 to 15% below the measured edge of absorption, by our tests."], "values": {"host_band_gap_eV": 7.04, "stable_charges": [1, -1], "transition_levels": [{"charges": "+1/-1", "above_valence_band_eV": 5.41, "below_conduction_band_eV": 1.63}]}, "structure": {"cell": {"a": 9.807, "b": 5.519, "c": 17.046, "beta": 124.04}, "sites": [["Ca", "2a", 0, 0, 0], ["Ca", "2d", 0.5, 0, 0.5], ["Ca", "4e", 0.0463, 0.0196, 0.395], ["Ca", "4e", 0.2855, 0.5033, 0.7709], ["Ca", "4e", 0.3773, 0.0183, 0.0715], ["Ta", "4e", 0.174, 0.5079, 0.3358], ["Ta", "4e", 0.3322, 0.5105, 0.1641], ["O", "4e", 0.0458, 0.699, 0.7498], ["O", "4e", 0.1226, 0.6154, 0.4238], ["O", "4e", 0.172, 0.1702, 0.5533], ["O", "4e", 0.1979, 0.7039, 0.6293], ["O", "4e", 0.2236, 0.0923, 0.735], ["O", "4e", 0.2638, 0.2103, 0.4038], ["O", "4e", 0.378, 0.6783, 0.3987], ["O", "4e", 0.4434, 0.6183, 0.1069], ["O", "4e", 0.48, 0.2089, 0.2176]], "relaxed_in": "r²SCAN", "starting_structure": "a calculated one from the Materials Project"}, "ground_state": {"method": "r²SCAN", "program": "our DFT code", "energy_above_hull_meV_per_atom": 0, "magnetic_order": "none"}, "notes_on_the_results": {"notes": ["VASP then ran DD-RSH-CAM on four of the defect's structures and on the perfect cell, with the atoms held. Those are the states that were stable in r²SCAN or might become so, and the hybrid hasn't tested any other charge. The valence-band top is the perfect cell's highest level, moved by r²SCAN's step from its k-point to the true top, and the gap of 7.0 eV is DD-RSH-CAM's by our DFT code. These values leave out spin–orbit coupling, which narrows the ground state's gap by 0.05 eV. DD-RSH-CAM's share of exact exchange falls from 100% at short range to 25% at long range, which is the inverse of the crystal's electronic permittivity, and is half way between at 0.3 Å. Where a band edge is made of d levels whose shell isn't full, DD-RSH-CAM's gap can be far too wide: by 1 to 3 eV in the monoxides from MnO to NiO (Liu et al., 2020, J. Phys.: Condens. Matter 32, 015502). In our tests it is 0.7 eV too wide in TiO₂, whose shell is empty, and in LiCoO₂, whose cobalt has no moment, it is 6.5 eV where HSE06 gives 4.2.", "As the Fermi level rises through the gap, the defect's charge goes from +1 to −1. (+1/−1) lies 5.41 eV above the valence-band top and 1.63 eV below the conduction-band bottom. It takes more than one electron at once (negative U), and there the charge 0 lies 0.75 eV higher.", "Counting from the valence-band top, the study from r²SCAN's energies, in HSE06's gap of 5.6 eV, has (+1/−1) at 4.24 eV. That puts (+1/−1) 1.34 eV below HSE06's conduction-band bottom.", "At a charge of +1, it has 1 O at 1.01 Å. At a charge of −1, it has 1 Ta at 1.86 Å, 2 O at 2.11 to 2.21 Å and 1 Ca at 2.14 Å, and one O atom has moved 0.8 Å away from it."]}, "run_times": {"this_property": ["Our DFT code, r²SCAN DFPT permittivity and Born charges with their ground state (60 atoms, 16 k-points, further k-points of its own for the field's response): 60 s on 16 vCPUs (AMD EPYC).", "Our DFT code, RPA@r²SCAN dielectric matrix at one q-point with its ground state (60 atoms, 2 k-points, 3,189 empty bands, 100 eV screening cutoff): 7.4 min on 16 vCPUs (AMD EPYC).", "Our DFT code, DD-RSH-CAM single point (60 atoms, 8 k-points): 5.0 min on 32 vCPUs (AMD EPYC).", "Our DFT code, DD-RSH-CAM's screened stand-in single point with band energies (60 atoms, 8 k-points, bands at 3 k-points): 7.3 min on 32 vCPUs (AMD EPYC).", "Our DFT code, r²SCAN single point (60 atoms, 16 k-points): 13 s on 16 vCPUs (AMD EPYC).", "Our DFT code, HSE06 single point with band energies (60 atoms, 8 k-points, bands at 3 k-points): 5.3 min on 32 vCPUs (AMD EPYC).", "Our DFT code, r²SCAN single point with band energies (60 atoms, 30 k-points, bands at 4 k-points): 22 s on 16 vCPUs (AMD EPYC).", "Our DFT code, r²SCAN DFPT Γ-point phonons, permittivity and Born charges with their ground state (60 atoms, 16 k-points, further k-points of its own for the field's response): 6.3 min on 16 vCPUs (AMD EPYC).", "pydefect, finite-size charge corrections, 21 runs: 2 to 6 s each on 4 vCPUs (AMD EPYC), summing to 63 s.", "Its runs, timed or not, include those on the perfect crystal, and the semilocal search for the defect's structures."]}}